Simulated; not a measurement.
{"formula": "SrNi2P2", "space_group": "I4/mmm", "property": "dilute substitutional solute", "of": {"solute": "Al"}, "method": {"name": "r²SCAN supercell, relaxed in a fixed cell and corrected for its strain", "program": "dft", "known_error": "In pure non-magnetic metals, plain r²SCAN missed 22 measured heats of solution by 0.13 eV on average and up to 0.5, 32 changes of volume by 0.6 Å³ and up to 3.8, with transition metals' the worst, and 18 bindings with a vacancy by 0.07 eV and up to 0.2, and all three heats at saturation were 0.3 to 0.7 eV too high; no compound was checked."}, "notes": ["One atom of Al took the place of one of Ni or P or Sr in a supercell of 60 atoms that repeats every 11.0 Å, and the atoms were relaxed in the fixed cell. Each of three unlike sites was calculated."], "caution": "Some of these results are doubtful; see the notes after them.", "values": {"replaces": "Ni", "heat_of_solution_from_its_element_eV": -0.46, "chemical_potential_of_the_replaced_atom_for_that_heat_from_its_element_eV": -0.71, "heat_of_solution_at_saturation_eV": 0.88, "change_of_volume_Å3_per_solute_atom": 3.3}, "structure": {"cell": {"a": 3.888, "c": 11.101}, "sites": [["Sr", "2a", 0, 0, 0], ["Ni", "4d", 0, 0.5, 0.25], ["P", "4e", 0, 0, 0.3485]], "relaxed_in": "r²SCAN", "starting_structure": "a calculated one from the Materials Cloud three-dimensional crystals database, as copied in the data set Massive Atomic Diversity"}, "ground_state": {"method": "r²SCAN", "program": "dft", "energy_above_hull_meV_per_atom": 0, "magnetic_order": "none"}, "notes_on_the_results": {"notes": ["Its heat of solution on Ni is −0.46 eV, counted from fcc Al (space group Fm-3m), so dissolving it gives off heat. That is for the growth of the host that favours the solute most, with a chemical potential, counted from the element at 0 K, of −0.71 eV for Ni, in equilibrium with solid Sr₃P₄ from the Materials Project and solid SrNi₉P₅ from the Materials Project. The heat would be 0.62 eV on P and 1.26 eV on Sr, in the growth that favours each. So those differences needn't be site preferences. The Al prefers the site of Ni to that of P by 1.24 eV where the host is grown poorest in Ni or Sr, and the site of Ni to that of P by 1.02 eV where it is poorest in P. At saturation the heat on Ni is 0.88 eV, with chemical potentials, counted from the elements at 0 K, of −1.34 eV for Al and −0.71 eV for Ni, in equilibrium with solid Sr₃P₄ from the Materials Project, solid Sr₃Al₂P₄ from the Materials Project and solid SrNi₉P₅ from the Materials Project. The higher the heat at saturation, the less dissolves.", "With the Al on Ni, relaxing moves the nearest atoms: 4 P by 0.14 Å outwards. The Al stays on the site, and as nearest neighbours has 4 P at 2.37 Å and 4 Ni at 2.70 Å. By the cell's stress and the host's bulk modulus, each atom of Al would swell the crystal by 3.3 Å³, or 20% of a mean atom's volume. This state has no moments, and no run started with one on the solute.", "On P the Al would change the volume by +1.1 Å³, and has 4 Ni at 2.38 Å and 1 P at 2.78 Å. On Sr it would change the volume by −1.5 Å³, ends 1.26 Å off the site, and has 4 Ni at 2.56 Å and 5 P at 2.74 to 2.81 Å.", "No site between the atoms was calculated. Each cell was relaxed again after the Al had been pushed 0.3 Å off its place, so that no symmetry could hold it. That lowered the cell's energy by 0.54 eV for the lone Al on Sr, and the results above are for that form. A lower form may still have been missed. Zero-point motion and the entropy of vibrations are left out."]}, "run_times": {"this_property": ["Choice of a supercell: 3 s on 16 vCPUs (AMD EPYC).", "r²SCAN single point, 3 runs (5 atoms, 1,728 k-points): 13 to 14 s each on 4 vCPUs (AMD EPYC), summing to 41 s.", "r²SCAN single point, 8 runs (60 atoms): from 31 s (16 k-points, spin-polarised) to 4.7 min (144 k-points) on 16 vCPUs (AMD EPYC), summing to 14 min.", "r²SCAN relaxation in a fixed cell, 10 runs (60 atoms, 16 k-points): from 23 s (4 steps) to 1.7 min (8 steps) on 16 vCPUs (AMD EPYC), summing to 8.0 min.", "Together these used 5.8 vCPU-hours.", "Its runs, timed or not, include those on the perfect crystal, but not any shared ones behind its elements' energies and its competing phases."]}}